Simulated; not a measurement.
{"formula": "MoSi2", "space_group": "I4/mmm", "property": "surface energy and work function", "of": {"face": "(1 0 1)", "termination": "Si, with Mo at 0.99 Å beneath it as cut"}, "method": {"name": "r²SCAN on a slab", "program": "dft", "known_error": "In our r²SCAN tests, work functions were 0.2 eV too low on average and up to 0.7 (37 faces of 16 crystals), and five elements' mean surface energies within 21% of measurement; compounds' are untested."}, "notes": ["The surface stress is rough: in our test on one face of a metal, it went from 0.8 to 1.9 N/m with the mesh and the thickness.", "The slab is bare and stoichiometric. A learned potential (PET-OMat) chose its cut and starting positions, from which r²SCAN relaxed it. A reconstruction may have been missed, and no other thickness was tried."], "structure": {"cell": {"a": 3.202, "c": 7.819}, "sites": [["Mo", "2a", 0, 0, 0], ["Si", "4e", 0, 0, 0.3353]], "relaxed_in": "r²SCAN", "starting_structure": "a measured one from the Crystallography Open Database", "slab": {"atoms": 15, "thickness_A": 14.8, "surface_cell": {"a": 3.2, "b": 4.52, "gamma": 110.8}}}, "values": {"surface_energy_J_per_m2": 2.34, "work_function_eV": 5.07, "tensile_surface_stress_averaged_over_directions_N_per_m": 0.4, "outer_atoms_move_out_from_slab_middle_A": {"Si": -0.17}}, "measured": ["Measured on MoSi2 (I4/mmm): work function 4.73 eV.", "Measured on MoSi2 (I4/mmm): work function 4.5 eV (approximate mid-value of reported values)."], "ground_state": {"method": "r²SCAN", "program": "dft", "energy_above_hull_meV_per_atom": 0, "magnetic_order": "none"}, "notes_on_the_results": {"notes": ["The cut breaks 29.6 Mo–Si (2.60 Å), 22.2 Si–Si (2.58 to 2.63 Å) and 7.4 Mo–Mo (3.20 Å) bonds per nm², for the two new faces together."]}, "run_times": {"this_property": ["The learned potential PET-OMat, first guess at the structure, which DFT may not use (3 atoms): 10 s on 4 vCPUs (AMD EPYC).", "The learned potential PET-OMat, screening and relaxations of candidate slabs, 3 runs (at most 112 atoms): from 17 s (1 face) to 70 s (12 faces) on 16 vCPUs (AMD EPYC), summing to 1.8 min.", "r²SCAN relaxation in a fixed cell, 3 runs (cell with vacuum): from 12 s (12 atoms, 144 k-points, 4 steps) to 64 s (21 atoms, 64 k-points, 5 steps) on 16 vCPUs, summing to 97 s.", "r²SCAN single point, 2 runs (cell with vacuum): 9 s (15 atoms, 289 k-points) and 27 s (21 atoms, 144 k-points) on 16 vCPUs.", "r²SCAN single point, 4 runs: from 5 s (3 atoms, 17×17×17 k-mesh) to 16 s (3 atoms, 6,358 k-points) on 4 vCPUs (AMD EPYC), summing to 43 s.", "Together these used 67 vCPU-minutes.", "These runs were for 3 cuts of its faces together."]}}